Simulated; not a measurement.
{"formula": "EuCuO2", "space_group": "R-3m", "property": "phonon spectrum", "method": {"name": "harmonic phonons by finite displacements in r²SCAN", "program": "The DFT code for the forces and phonopy 4.13 for the interpolation, with our own scripts for the force constants and sums", "known_error": "In our tests on crystals that r²SCAN makes magnetic metals, the highest optical frequency at Γ, without any longitudinal shift, was typically 4% from the measured one and at worst 19% (12 crystals), but it gave a stable ferromagnet (hcp Co) a large imaginary mode in two programs."}, "notes": ["The force constants are from frozen waves at 8 distinct wavevectors, on a superlattice that is at least 14 Å across. The softest waves were calculated again with more k-points.", "The electrons are smeared by 0.15 eV, which weakens any anomaly that comes from the Fermi surface.", "The sums over the modes are given whether or not the crystal survives to each temperature, and leave out anharmonicity, thermal expansion, the electrons' part and the spins' part.", "The k-points can move a metal's low modes far: in our tests a denser mesh raised one by half in one metal, and made a large imaginary one real in another.", "An instability that the Fermi surface causes between the calculated wavevectors could be missed, as could a weak one to a uniform strain.", "The Debye temperature is that of a Debye spectrum with the same mean frequency, and can lie far from the usual one, which rests on the sound waves.", "The dispersion's lines are in the reciprocal axes of the conventional cell, and run from Γ up to the wave that doubles the primitive cell. A point with * is interpolated, which is least sure for the lowest branches, and can make a real mode imaginary.", "Wavevectors q are in the reciprocal axes of the conventional cell.", "The remaining notes are on the crystal's structure and ground state.", "r²SCAN can make the volume of a compound of divalent Eu 5% too small. It also binds trivalent Eu too weakly, by about 0.6 eV for each Eu atom beyond its usual error, in our test against measurement.", "r²SCAN can choose the wrong magnetic order in a metal."], "caution": "Some of these results are doubtful; see the notes after them.", "values": {"has_imaginary_modes": false, "highest_frequency_cm-1": 693, "optical_frequencies_at_gamma_cm-1": [118, 118, 211, 304, 304, 314, 314, 638, 639], "frequencies_at_zone_boundary_cm-1": {"q = (0, 0, 3/2)": [31, 31, 97, 97, 133, 194, 283, 283, 346, 346, 592, 693], "q = (0, 1/2, 1)": [38, 85, 92, 120, 153, 219, 291, 331, 343, 383, 598, 658], "q = (1/2, 0, 1/2)": [79, 83, 89, 108, 169, 201, 300, 311, 330, 404, 598, 655]}, "dispersion_cm-1": {"(ζ, 0, 0)": {"ζ = 0": [0, 0, 0, 118, 118, 211, 304, 304, 314, 314, 638, 639], "ζ = 3/8*": [58, 80, 83, 115, 170, 193, 305, 307, 330, 393, 608, 650], "ζ = 3/4": [75, 77, 98, 103, 137, 194, 296, 311, 339, 366, 595, 673], "ζ = 9/8*": [44, 65, 101, 105, 108, 199, 284, 306, 340, 342, 597, 682], "ζ = 3/2": [38, 85, 92, 120, 153, 219, 291, 331, 343, 383, 598, 658]}, "(ζ, ζ, 0)": {"ζ = 0": [0, 0, 0, 118, 118, 211, 304, 304, 314, 314, 638, 639], "ζ = 1/6*": [42, 76, 86, 119, 157, 187, 301, 310, 330, 376, 617, 647], "ζ = 1/4": [60, 83, 90, 134, 177, 181, 294, 321, 340, 395, 603, 651], "ζ = 1/3*": [57, 86, 94, 144, 169, 191, 290, 335, 343, 395, 597, 655], "ζ = 1/2": [38, 85, 92, 120, 153, 219, 291, 331, 343, 383, 598, 658]}, "(0, 0, ζ)": {"ζ = 0": [0, 0, 0, 118, 118, 211, 304, 304, 314, 314, 638, 639], "ζ = 3/8*": [9, 9, 45, 115, 115, 210, 296, 296, 323, 323, 620, 659], "ζ = 3/4*": [19, 19, 86, 108, 108, 206, 289, 289, 335, 335, 605, 676], "ζ = 9/8*": [27, 27, 100, 100, 119, 199, 284, 284, 343, 343, 595, 689], "ζ = 3/2": [31, 31, 97, 97, 133, 194, 283, 283, 346, 346, 592, 693]}}, "density_of_states": {"bin_width_cm-1": 40, "percent_of_modes": [1, 10, 20, 8, 8, 3, 0, 12, 14, 6, 0, 0, 0, 0, 5, 3, 8, 1]}, "mean_frequency_cm-1": 274, "mean_frequency_by_element_cm-1": {"Eu": 128, "Cu": 161, "O": 403}, "debye_temperature_of_the_mean_frequency_K": 525, "widest_gap_cm-1": 186, "branch_groups": [{"branches": 6, "range_cm-1": [0, 219], "kinetic_energy_percent": {"Eu": 48, "Cu": 45}}, {"branches": 4, "range_cm-1": [283, 404], "kinetic_energy_percent": {"O": 96}}, {"branches": 2, "range_cm-1": [590, 693], "kinetic_energy_percent": {"O": 87, "Cu": 13}}], "zero_point_energy_meV_per_atom": 50.9, "vibrational_free_energy_meV_per_atom": {"50 K": 50, "100 K": 47, "200 K": 32, "298 K": 8, "600 K": -104, "1000 K": -310}, "vibrational_entropy_J_per_K_mol_atoms": {"50 K": 3.3, "100 K": 9.3, "200 K": 19.5, "298 K": 27.3, "600 K": 43.0, "1000 K": 55.3}, "isochoric_heat_capacity_J_per_K_mol_atoms": {"50 K": 5.9, "100 K": 11.5, "200 K": 17.9, "298 K": 20.9, "600 K": 23.7, "1000 K": 24.5}, "isochoric_specific_heat_at_298_K_J_per_g_K": 0.337, "mean_on_site_force_constant_N_per_m": {"Eu": 184, "Cu": 198, "O": 176}, "rms_displacement_along_one_axis_at_298_K_Å": {"Eu": 0.086, "Cu": 0.12, "O": 0.095}, "rms_displacement_along_one_axis_at_0_K_Å": {"Eu": 0.034, "Cu": 0.051, "O": 0.057}, "rms_displacement_by_axis_at_298_K_Å": {"Eu": {"c": 0.107, "perpendicular to c": 0.073}, "Cu": {"c": 0.084, "perpendicular to c": 0.134}, "O": {"c": 0.089, "perpendicular to c": 0.098}}}, "structure": {"cell": {"a": 3.667, "c": 16.865}, "sites": [["Eu", "3a", 0, 0, 0], ["Cu", "3b", 0, 0, 0.5], ["O", "6c", 0, 0, 0.394]], "relaxed_in": "r²SCAN", "starting_structure": "a measured one from the Crystallography Open Database"}, "ground_state": {"method": "r²SCAN", "program": "dft", "energy_above_hull_meV_per_atom": 0, "magnetic_order": "ferromagnetic", "kind_of_order_is_decided_in_this_method": false}, "notes_on_the_results": {"notes": ["The zone's boundary is listed only where a wave doubles the cell. The softest mode there has 84% of its kinetic energy on Eu and 16% on O, and moves the atoms mostly perpendicular to c.", "It's calculated as a metal, without LO–TO splitting, so if the real crystal has a gap, the top of each band of modes may be too low.", "The forces are those of its calculated ferromagnetic order at 0 K.", "The remaining notes are on the crystal's structure and ground state.", "Its Eu has a moment of about 6 μB, which marks it as trivalent, or nearly so. The real trivalent ion has no moment in its ground state, since its orbital moment, which is left out here, cancels its spin. r²SCAN also puts its one empty majority-spin 4f level at or just above the Fermi level, which closes any real gap or makes it far too narrow.", "The magnetic order is undecided, since the lowest states are too close to rank with confidence.", "r²SCAN puts europium's filled 4f states too high, which often closes a gap, and then makes its magnetic order unreliable. In that functional the crystal's electrons nearly fill whole bands, so the real one may well be a semiconductor."]}, "run_times": {"this_property": ["r²SCAN single point (4 atoms, 2,048 k-points, spin-polarised): 45 s on 4 vCPUs (Intel Xeon).", "r²SCAN single point, 36 runs (spin-polarised): from 25 s (4 atoms, 2,048 k-points) to 6.0 min (8 atoms, 2,800 k-points) on 16 vCPUs, summing to 98 min.", "phonopy, phonon spectrum and thermal properties from given force constants (4 atoms): 1 s on 4 vCPUs (Intel Xeon).", "phonopy, phonon density of states from given force constants (4 atoms): 1 s on 4 vCPUs (Intel Xeon).", "phonopy, phonon dispersion from given force constants (4 atoms): 1 s on 4 vCPUs (Intel Xeon).", "Together these used 26 vCPU-hours."]}}